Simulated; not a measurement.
{"formula": "Pd4Pt4Au", "space_group": "I4/mmm", "property": "orbital make-up of the electronic states", "method": {"name": "r²SCAN, with Löwdin's projections of the states", "program": "our DFT code", "known_error": "In our tests on 61 crystals, our DFT code and VASP agreed within 0.05 eV on a centre and 1 point on a share nine times in ten, but another choice of orbitals often changes a share by 10 to 60% of itself, and typically moves a centre by 0.1 eV, or by 0.3 for an early metal's d and 0.7 for a metal's p."}, "notes": ["Our DFT code projects the states on free atoms' orbitals, made orthogonal by Löwdin's method, and our own script averages over energy, so counts and shares are approximate.", "A shell's centre is the mean energy of the middle 80% of its filled states, over all its element's atoms, and its marks are the means around their 10% and 90% points. Its count includes its share of the bonds, so a formally empty shell has one too.", "Energies are from the Fermi level, and states are counted down to −12 eV. A shell may have gaps between its marks, so its centre is a mean and needn't be a level. Weight in a distant band can pull a mark far out, and the centre too.", "Densities of states are of both spins, and are converged to about 5%, except beside narrow peaks and in dips. Those at the Fermi level are averaged over about 0.1 eV, so beside a steep edge they take in its tail.", "The rest of the states lies in shells that aren't named, such as most elements' outer s, or in no orbital, as between the atoms. Most metals' empty p shells aren't projected on, so their neighbours' counts and shares take in part of that weight.", "These states are calculated without spin–orbit coupling, which would split Au 5d and Pt 5d."], "caution": "The crystal's structure or ground state is in some doubt; see the notes after the results.", "values": {"filled_shells": {"Pd 4d": {"electrons_per_atom": 9.2, "centre_eV": -2.65, "lower_mark_eV": -5.1, "upper_mark_eV": -0.5}, "Pt 5d": {"electrons_per_atom": 9.0, "centre_eV": -3.0, "lower_mark_eV": -5.5, "upper_mark_eV": -0.5}, "Au 5d": {"electrons_per_atom": 9.6, "centre_eV": -4.43, "lower_mark_eV": -6.1, "upper_mark_eV": -1.6}}, "states_at_the_fermi_level_per_eV_per_atom": 1.39, "mean_states_per_eV_per_atom_in_ranges_from_the_fermi_level": {"−1.5 to 0 eV": 1.53, "−0.3 to 0 eV": 1.71, "0 to 0.3 eV": 1.07, "0 to 1.5 eV": 0.48}, "shares_at_the_fermi_level_percent": {"Pt 5d": 50, "Pd 4d": 42, "Au 5d": 4, "the rest": 5}, "states_at_the_fermi_level_per_eV_per_atom_of_its_element": {"Pd 4d": 1.31, "Pt 5d": 1.55, "Au 5d": 0.45}}, "structure": {"cell": {"a": 8.351, "c": 3.966}, "sites": [["Pd", "8i", 0.3344, 0, 0], ["Pt", "8h", 0.3309, 0.3309, 0], ["Au", "2a", 0, 0, 0]], "relaxed_in": "r²SCAN", "starting_structure": "a calculated one from the Alexandria database"}, "ground_state": {"method": "r²SCAN", "program": "our DFT code", "energy_above_hull_meV_per_atom": 57, "magnetic_order": "ferromagnetic", "kind_of_order_is_decided_in_this_method": false}, "notes_on_the_results": {"notes": ["Within 1.5 eV of the Fermi level the density of states, per eV and atom and averaged over about 0.1 eV, is highest (1.98) at −0.35 eV. Within 1.5 eV of the Fermi level it is lowest (0.25) at the upper end of that range.", "The remaining notes are on the crystal's structure and ground state.", "The magnetic order is undecided, since the lowest states are too close to rank with confidence. DFT often gives a metal weak moments that the real one lacks, so this one's may not be real.", "The moments vanish in a run with spin–orbit coupling, so the magnetic order that is given may exist only without it."]}, "run_times": {"this_property": ["Our DFT code, r²SCAN single point with density of states (9 atoms, 10×10×10 k-mesh, 18×18×18 k-mesh for the density of states, spin-polarised): 79 s on 16 vCPUs (AMD EPYC)."]}}